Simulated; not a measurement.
{"formula": "La2O3", "space_group": "P-3m1", "property": "large polarons", "method": {"name": "r²SCAN, by Fröhlich's model and Feynman's solution of it, from the band masses, the Born charges and the vibrations at Γ", "program": "dft", "known_error": "In our tests on six simple semiconductors and halides, the electrons' coupling lay within 20% of the value that follows from measurements in five (listed by Devreese, arXiv:cond-mat/0004497) and was half of it in CuCl (whose measured phonon we took from memory), and holes, edges of d or f bands and compounds of Pb, Bi or Po weren't tested."}, "notes": ["Masses are in electron masses, at the polar phonons' energy from each band edge, and α is the Fröhlich coupling. The model leaves out short-range forces, which can trap a carrier whatever its α.", "Here k is in the reciprocal vectors of the cell that is given.", "The remaining notes are on the crystal's structure and ground state.", "The gap in r²SCAN is typically 20 to 30% too narrow, by our tests."], "structure": {"cell": {"a": 3.935, "c": 6.126}, "sites": [["La", "2d", "1/3", "2/3", 0.2461], ["O", "1a", 0, 0, 0], ["O", "2d", "1/3", "2/3", 0.6461]], "relaxed_in": "r²SCAN", "starting_structure": "a calculated one from the Materials Project"}, "values": {"electron_frohlich_coupling": 3.37, "electron_polaron_binding_meV": 218, "electron_polaron_mass_m_e": 3.5, "hole_frohlich_coupling": null, "hole_polaron_binding_meV": null, "hole_polaron_mass_m_e": null, "mean_longitudinal_polar_phonon_meV": 62}, "ground_state": {"method": "r²SCAN", "program": "dft", "energy_above_hull_meV_per_atom": 0, "magnetic_order": "none"}, "notes_on_the_results": {"notes": ["ε∞ is 4.45 and ε₀ is 26.1, and 1/ε∞ − 1/ε₀, as a mean over directions, is 0.187. The longitudinal polar modes that screen most lie between 39 and 69 meV.", "Electrons, at K: the conductivity mass is 1.7, and α uses ⟨√m⟩² = 1.5. Summed over the polar modes, α is 3.37, and with a mean phonon of 62 meV the length √(ħ/2mω) is 6.5 Å. The polaron is bound by 218 meV, and its mass is 3.5. Another valley at M, 0.05 eV further from the gap, is left out.", "Holes, at L: the conductivity mass is 2.7, and α uses ⟨√m⟩² = 3.3. Summed over the polar modes, α is 5.05, and with a mean phonon of 62 meV the length √(ħ/2mω) is 4.3 Å. The polaron is bound by 338 meV, and its mass is 21. With the band's anisotropy, the coupling adds to the polaron's mass, to first order, as α = 7.79 would in a round band. By direction and band, the masses run from about 1.1 to 22 or more, so one mass stands for them only roughly. The polaron's mass is unsure, since at so strong a coupling it rises steeply with any error in α, and the carrier may trap itself. Many carriers would lie further from the edge than the band was followed, so the conductivity mass and the polaron's mass are rough. None of these numbers for the holes counts as a value, since in some directions their band turns back short of the energy at which its mass is fitted, so that the fitted masses jump from one direction to the next, and since in r²SCAN another valley at a point near k = (0.25, 0.25, 0.5), or a flat stretch of the band, lies within 0.05 eV of their edge, and the model leaves that out.", "Each band within 0.12 eV of an edge is calculated out to 0.4 Å⁻¹ from it, and interpolated smoothly between the calculated directions. The conductivity mass is from the carriers' mean squared speed in those bands, by Boltzmann's weights. Their kT is set to two fifths of the phonons' energy, so that a parabolic band's current would be carried at that energy.", "For the coupling and the range of masses, a band is taken as a parabola in each direction, which understates α and the polaron's mass where it flattens further out. Where it doesn't reach the phonons' energy, the parabola is fitted where it comes nearest to that, and is rough. In the coupling, a split-off band counts by its Boltzmann factor at 300 K, or is left out if it's over 0.04 eV away and flat in some direction. A polaron's mass is the conductivity mass times the factor that Feynman's whole solution gives for the ellipsoid that best fits its band."]}, "run_times": {"this_property": ["r²SCAN DFPT Γ-point phonons, permittivity and Born charges with their ground state (5 atoms, 144 k-points): 1.7 min on 4 vCPUs (AMD EPYC).", "r²SCAN single point with band energies, 8 runs (5 atoms, 144 k-points): from 3 s to 5 s (both of those: bands at 6 k-points) on 4 vCPUs, summing to 29 s.", "Together these used 8.9 vCPU-minutes."]}}